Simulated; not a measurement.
{"formula": "ZrZn", "space_group": "Pm-3m", "property": "Seebeck coefficient against doping and temperature", "of": {"carriers": "holes"}, "method": {"name": "Boltzmann equation at a constant relaxation time, on HSE06's bands with spin–orbit coupling, as our own script fitted them to its levels and r²SCAN's", "program": "The DFT code and BoltzTraP2 26.3.1", "known_error": "In our tests on five undoped semimetals at 300 K, it had the wrong sign in two, and missed the measured coefficients by 8 to 79 μV/K, while it gave another, Fe₂VAl, a false gap of about 1 eV. In later tests with the DFT code on ScAs and WSi₂, whose bands overlap by over 1 eV, it had the right signs, and missed their small coefficients by up to 7 μV/K. Our only test on a doped crystal whose bands overlap by over 0.1 eV in r²SCAN was Cu₃SbSe₄, which is really a semiconductor, and there it missed measured coefficients by up to 370 μV/K."}, "notes": ["BoltzTraP2 interpolated the bands from 655 k-points that symmetry leaves distinct, and misses further points near the edges by about 1 meV.", "Each mass is that of one parabolic band with as many holes and the same conductivity or Seebeck coefficient. Those are of the holes alone, and count the undoped crystal's own among them.", "While one sign of carrier conducts, the coefficient depends on how the relaxation time changes with energy, and not on its length. The second set of values has scattering in proportion to the density of states, which in doped crystals missed measurements by more, nearly always falling short, and sometimes had the wrong sign. Among undoped semimetals it had the measured sign in CoSi, NbP, NbAs, TaAs and ScAs, but on r²SCAN's bands not in Fe₂VAl.", "Doping only moves the Fermi level in the static crystal's bands, which is crude at 10²¹ per cm³. Phonon drag and polarons are left out, and whether the crystal can be so doped or so heated isn't calculated."], "caution": "Some of these results are doubtful; see the notes after them.", "structure": {"cell": {"a": 3.323}, "sites": [["Zr", "1a", 0, 0, 0], ["Zn", "1b", 0.5, 0.5, 0.5]], "relaxed_in": "r²SCAN", "starting_structure": "a measured one from the Crystallography Open Database"}, "values": {"net_doping_per_cm3": [1e+18, 1e+19, 1e+20, 1e+21], "seebeck_coefficient_microvolt_per_K": {"300 K": [35, 35, 38, 33], "600 K": [34, 34, 40, 54], "900 K": [21, 22, 27, 57]}, "seebeck_coefficient_with_scattering_by_density_of_states_microvolt_per_K": {"300 K": [-4, -4, -3, 6], "600 K": [-3, -3, -3, 4], "900 K": [-2, -2, -2, 0]}, "conductivity_over_relaxation_time_1e18_per_ohm_m_s": {"300 K": [81, 82, 87, 140], "600 K": [92, 92, 96, 140], "900 K": [110, 110, 110, 140]}, "undoped_seebeck_coefficient_microvolt_per_K": {"300 K": 35, "600 K": 34, "900 K": 21}, "undoped_seebeck_coefficient_with_scattering_by_density_of_states_microvolt_per_K": {"300 K": -4, "600 K": -3, "900 K": -2}, "undoped_conductivity_over_relaxation_time_1e18_per_ohm_m_s": {"300 K": 81, "600 K": 92, "900 K": 110}, "undoped_carriers_of_each_sign_per_cm3": {"300 K": 3.3e+20, "600 K": 4.1e+20, "900 K": 5.8e+20}, "fermi_level_below_the_valence_band_top_eV": {"300 K": [0.13, 0.13, 0.14, 0.23], "600 K": [0.11, 0.12, 0.13, 0.22], "900 K": [0.11, 0.11, 0.12, 0.2]}, "conductivity_mass_in_electron_masses": {"300 K": [0.2, 0.2, 0.21, 0.28], "600 K": [0.24, 0.24, 0.25, 0.3], "900 K": [0.29, 0.29, 0.3, 0.34]}, "seebeck_mass_in_electron_masses": {"300 K": [1.5, 1.5, 1.5, 1.7], "600 K": [1.5, 1.5, 1.6, 1.7], "900 K": [1.6, 1.6, 1.6, 1.7]}, "highest_power_factor_over_relaxation_time_1e10_W_per_m_K2_s": {"300 K": 16, "600 K": 41, "900 K": 46}, "doping_at_that_power_factor_per_cm3": {"300 K": 6e+20, "600 K": 1e+21, "900 K": 1e+21}, "seebeck_coefficient_at_that_power_factor_microvolt_per_K": {"300 K": 38, "600 K": 54, "900 K": 57}, "overlap_of_these_bands_eV": 0.56}, "ground_state": {"method": "r²SCAN", "program": "dft", "energy_above_hull_meV_per_atom": 0, "magnetic_order": "none"}, "notes_on_the_results": {"notes": ["The bands are r²SCAN's, corrected by a fit to HSE06's own levels at 67 k-points. Near the edges the fit misses a point that is left out of it by about 7 meV, on average.", "The bands have an overlap of 0.56 eV, against an overlap of 0.51 eV in r²SCAN with spin–orbit coupling. A narrow gap or an overlap can change much with the method, and these results with it.", "Within 0.3 eV of their top, the valence bands have maxima at a point near k = (0.5, 0.26, 0.01) (12 valleys). Here k is in the reciprocal axes of the conventional cell. Valleys with a barrier of under 15 meV between them count as one.", "If the real crystal has a gap, even HSE06 may leave it too narrow or closed, since the structure was relaxed without one, which can move the bonds that set it.", "The undoped crystal's own electrons and holes change the coefficient by 10 μV/K or more up to 10²¹ per cm³ at 300 K, up to 10²¹ at 600 K and up to 10²¹ at 900 K, and the second set's often at heavier doping and lower temperature too. Those values hang on the overlap, and on giving electrons and holes the same relaxation time.", "The undoped values hang on the overlap, and the coefficient above all on the assumption that electrons and holes have the same relaxation time. At 300, 600 and 900 K the two sets disagree even in its sign, so the bands alone don't settle it.", "The highest power factor is sought among the dopings of 10¹⁷ to 10²¹ per cm³ that give the coefficient the carriers' own sign, and leave the Fermi level within 0.5 eV of the overlap. At 600 and 900 K it is still rising at one of those limits. At 300, 600 and 900 K its coefficient is under 100 μV/K in size, so the carriers' own conduction of heat would leave a poor thermoelectric."]}, "run_times": {"this_property": ["r²SCAN+SOC single point with band energies, 7 runs (2 atoms, 1,372 k-points): from 7 s (bands at 19 k-points) to 14 s (bands at 255 k-points) on 4 vCPUs (AMD EPYC), summing to 70 s.", "Gaussian-process model of a hybrid's correction to the bands, 3 runs: 2 to 3 s each on 4 vCPUs (AMD EPYC), summing to 8 s.", "HSE06+SOC single point with band energies, 2 runs (2 atoms, 256 k-points, light settings): 3.1 min (bands at 20 k-points) and 4.5 min (bands at 28 k-points) on 16 vCPUs (AMD EPYC).", "BoltzTraP2, band interpolation and Boltzmann transport (2 atoms, 4 bands, 655 irreducible k-points): 97 s on 4 vCPUs (AMD EPYC).", "BoltzTraP2, band interpolation and search for valleys (2 atoms, 4 bands, 655 irreducible k-points): 88 s on 4 vCPUs (AMD EPYC).", "Together these used 2.3 vCPU-hours."]}}